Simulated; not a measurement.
{"formula": "LiCdSBr", "space_group": "P3m1", "property": "effective masses", "method": {"name": "r²SCAN+rVV10 without spin–orbit coupling or phonons, as the bare bands' conductivity masses, averaged over each edge's carriers at 300 K", "program": "The DFT code and BoltzTraP2 26.3.1", "known_error": "In our tests against HSE06 with spin–orbit coupling, r²SCAN's mean masses were 8% off for the electrons of 12 semiconductors and 13% off for the holes of nine, which were mostly too light."}, "notes": ["A carrier's mass is the harmonic mean over directions.", "The distance to the next band is the least at one k-point, among the states within 0.1 eV of the edge.", "Spin–orbit coupling splits a degenerate valence top, and can make the holes' density-of-states mass lighter.", "The remaining notes are on the crystal's structure and ground state.", "The gap in r²SCAN+rVV10 is typically 20 to 30% too narrow, by our tests."], "structure": {"cell": {"a": 4.164, "c": 6.669}, "sites": [["Li", "1a", 0, 0, 0], ["Cd", "1b", "1/3", "2/3", 0.4567], ["S", "1a", 0, 0, 0.3583], ["Br", "1b", "1/3", "2/3", 0.8738]], "relaxed_in": "r²SCAN+rVV10", "starting_structure": "a calculated one from the Alexandria database"}, "values": {"electron_mass_mₑ": 0.24, "electron_masses_by_direction_mₑ": {"in the ab plane": 0.2, "along c": 0.36}, "electron_density_of_states_mass_mₑ": 0.24, "effective_density_of_conduction_states_at_300_K_per_cm3": 2.9e+18, "conduction_bottom_at": "Γ", "distance_to_the_next_conduction_band_eV": 2.76, "hole_mass_mₑ": 0.9, "hole_masses_by_direction_mₑ": {"in the ab plane": 0.61, "along c": 16}, "hole_density_of_states_mass_mₑ": 2.4, "effective_density_of_valence_states_at_300_K_per_cm3": 9.3e+19, "valence_top_at": "Γ", "distance_to_the_next_valence_band_eV": 0.0}, "ground_state": {"method": "r²SCAN+rVV10", "program": "dft", "energy_above_hull_meV_per_atom": 54, "magnetic_order": "none"}, "notes_on_the_results": {"notes": ["Two bands meet at the valence top, to within 5 meV."]}, "run_times": {"this_property": ["r²SCAN+rVV10 single point with band energies, 6 runs (4 atoms, 144 k-points): from 5 s (bands at 72 k-points) to 16 s (bands at 320 k-points) on 4 vCPUs, summing to 57 s.", "BoltzTraP2, band interpolation and Boltzmann transport (4 atoms, 3 bands, 395 irreducible k-points): 28 s on 4 vCPUs (AMD EPYC).", "Together these used 5.7 vCPU-minutes."]}}